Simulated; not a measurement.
{"formula": "Zr6ON", "space_group": "P-31c", "property": "Bader charges", "method": {"name": "r²SCAN, with Bader's analysis of the density", "program": "our DFT code", "known_error": "In our tests on over 100 crystals, our DFT code's and VASP's mean charges of an element differed by 0.01 e in the median, and by about 0.3 e at most, in perchlorates, where our DFT code's match a calculation with all the electrons."}, "notes": ["A Bader charge is not an oxidation state: in a salt it's usually smaller, and in an alloy it also counts how the atoms share the space.", "Our own script averages the atoms' charges, and gives any maximum of the density on a bond between two like atoms of a non-metal or metalloid to those atoms.", "Electrons between the atoms, as in an electride, count as an atom's unless the density has a maximum there."], "structure": {"cell": {"a": 5.66, "c": 10.459}, "sites": [["Zr", "12i", 0.0108, 0.3311, 0.1232], ["O", "2c", "1/3", "2/3", 0.25], ["N", "2b", 0, 0, 0]], "relaxed_in": "r²SCAN", "starting_structure": "a calculated one from the Alexandria database"}, "values": {"mean_charges_e": {"Zr": 0.58, "O": -1.51, "N": -1.96}, "mean_basin_volumes_Å3": {"Zr": 20.4, "O": 10.6, "N": 11.8}}, "ground_state": {"method": "r²SCAN", "program": "our DFT code", "energy_above_hull_meV_per_atom": 0, "magnetic_order": "none"}, "run_times": {"this_property": ["Our DFT code, r²SCAN single point with Bader charges (16 atoms, 405 k-points): 22 s on 16 vCPUs (AMD EPYC)."]}}